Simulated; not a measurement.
{"material": "amorphous SiO₂/largely crystalline HfO₂ with an oxide layer of 50% Ge and 50% La", "family": "dipole layers between amorphous silica and largely crystalline hafnia", "design": {"dopant": "Ge", "codopant": "La", "share": 50}, "added_cations_1e14_per_cm2": {"Ge": 3.63, "La": 3.63}, "method": "Learned potentials made this structure. NEP89 quenched the two films, and PET-MAD relaxed them, and then, with every mass set to 25 u, melted the middle of the stack at 5000 K, held it at 3200 K for 4.5 ps, cooled it to 1400 K in 9 ps and then to 100 K, and relaxed it. r²SCAN at 500 eV (PAW, Γ point, dipole correction) then relaxed it for up to 12 steps, towards 0.12 eV/Å. Atoms tagged 0 stayed where the potentials put them, and those tagged 2 moved as one body. The undoped stacks' and crystalline oxides' values were calculated beforehand in the DFT code, with the same PAW files. A threshold shift is the vacuum step of a blank, which is the same stack with a layer of HfO₂, less this stack's.", "check_against_measurements": "This method missed its check: for six elements, differences between mean shifts were 0.32 V off, where 0.25 was allowed and predicting no change gives 0.44. That supports a large change's direction, and not its size. The other quantities are unchecked. No measured shift was compared for Ge.", "limits": "There is no silicon channel, gate metal or fixed charge, and the layer was put at the interface by hand. The potentials have no explicit long-range electrostatics. PET-MAD's energies favour large dipoles more than r²SCAN's do, so it probably exaggerates differences between layers. The slab's free faces can set its gap. The melt's height is fixed by an assumed volume for each oxide, which the added thickness mostly repeats.", "note": "This is one small glass. Its step scatters from glass to glass by 0.6 to 1.2 V, depending on the layer, so only the mean of many is a prediction. A state's shares are as the DFT code divides it among the atoms, and another division would give other shares.", "zero_of_the_shifts": "The blank only adds HfO₂ to HfO₂, which should shift nothing, yet its vacuum step lies 0.26 ± 0.05 V from that of the stack with no layer, for an unknown cause. So the zero of these shifts is unsure by about that much, and those from the blank were mostly more negative than the measured ones.", "threshold_shift_of_all_cells_V": {"mean": -0.325, "standard_error": 0.071, "cells": 128, "mean_from_the_stack_with_no_layer": -0.06}, "r2SCAN": {"vacuum_step_hafnia_less_silica_eV": -1.546, "slab_gap_eV": 4.018, "highest_filled_state_shares": {"O": 0.95, "Si": 0.0, "Hf": 0.01, "La": 0.02, "Ge": 0.02}, "lowest_empty_state_shares": {"O": 0.39, "Si": 0.0, "Hf": 0.61, "La": 0.0, "Ge": 0.0}, "threshold_shift_V": 0.132, "largest_force_left_eV_per_angstrom": 0.118, "dopants": {"Ge": {"effective_coordination_number": 3.9, "oxygen_bond_angstrom": 1.755, "share_of_its_oxygens_on_Si": 0.13, "share_of_its_oxygens_on_Hf": 0.33}, "La": {"effective_coordination_number": 4.96, "oxygen_bond_angstrom": 2.397, "share_of_its_oxygens_on_Si": 0.1, "share_of_its_oxygens_on_Hf": 0.52}}, "Si_O_Si_bridges": 46, "oxygens_on_one_Si": 4, "O_O_bonds": 0}, "structure_from_the_learned_potentials": {"cell_angstrom": [10.5, 10.5, 29.0], "elements": "O O O O O Si Si O Si Si Si O Si Si O O O Si O Si Si O O Si Si Si O O O O O Si O O O O O O O O Si O O O Si O O O O O O O O Si O O O Si Si O Si Si Si O Si O Si O O O O O Hf O O O Hf O Hf O O O O O O O Hf O O O Hf Hf O O O O Hf O O O O O O Hf Hf O Hf O Hf O O Hf O O Hf Hf O O Hf O Hf O Hf O Hf O Hf O O Hf O Hf O O Hf O O O O O O O Hf Hf La O La Ge La O Ge O O La O O O Ge Ge O O O O O O O", "tags": "1010110000001111001011010011000100110011101000010101110010110100101101102112222212121122122122212121111111122221112221122112111222121212212112111111111111111111111111", "positions_angstrom": [[9.675, 7.227, 10.133], [6.463, 9.793, 5.088], [8.318, 5.969, 12.053], [7.145, 3.904, 5.469], [5.711, 5.197, 12.11], [9.299, 0.754, 8.824], [5.062, 9.721, 5.926], [4.737, 3.018, 6.012], [2.286, 0.317, 6.006], [1.471, 7.931, 7.275], [6.609, 5.971, 8.361], [3.157, 4.156, 7.742], [2.105, 5.617, 11.57], [9.579, 5.867, 10.987], [1.24, 8.179, 8.877], [4.921, 3.428, 13.769], [5.326, 6.929, 7.987], [5.747, 4.28, 6.204], [2.563, 7.073, 12.008], [3.699, 2.698, 7.202], [0.111, 8.565, 9.977], [4.796, 2.964, 11.017], [3.79, 0.089, 5.37], [4.636, 3.998, 12.28], [8.681, 3.822, 6.037], [6.807, 9.943, 8.355], [9.8, 9.892, 9.539], [2.857, 9.505, 12.697], [4.597, 8.189, 5.816], [6.177, 4.528, 7.755], [0.676, 4.201, 8.381], [3.889, 2.097, 9.952], [8.748, 3.639, 7.657], [8.982, 10.395, 5.149], [0.447, 5.521, 11.879], [6.83, 5.999, 9.932], [1.889, 9.407, 6.717], [8.011, 6.479, 7.64], [9.797, 2.12, 9.556], [7.675, 0.788, 8.733], [2.148, 4.206, 8.993], [4.516, 2.015, 8.421], [10.236, 8.95, 16.328], [9.978, 0.842, 7.365], [9.97, 1.032, 5.749], [5.452, 10.163, 7.465], [8.366, 7.775, 5.326], [2.447, 2.868, 9.853], [2.732, 6.909, 7.022], [7.117, 1.496, 14.433], [0.962, 0.732, 5.142], [0.679, 8.823, 11.463], [3.562, 0.64, 10.559], [1.759, 8.36, 12.581], [9.45, 2.54, 5.39], [2.49, 1.681, 6.879], [6.257, 7.75, 11.864], [7.912, 9.303, 5.667], [6.483, 9.343, 11.479], [6.441, 9.317, 9.809], [9.066, 6.73, 6.381], [6.742, 6.268, 11.518], [4.341, 6.862, 6.677], [4.889, 5.607, 5.772], [3.721, 0.232, 12.143], [9.337, 5.275, 5.699], [9.753, 3.607, 8.908], [1.102, 7.996, 13.999], [0.046, 7.358, 6.711], [2.302, 5.48, 9.966], [9.258, 4.59, 10.079], [7.828, 9.237, 7.301], [9.638, 9.407, 22.372], [9.42, 4.118, 18.245], [1.432, 3.969, 18.075], [0.25, 0.657, 22.092], [6.969, 7.656, 23.463], [5.818, 2.407, 23.902], [4.378, 2.405, 22.383], [3.01, 9.398, 23.845], [9.437, 5.911, 20.16], [0.565, 5.907, 23.908], [1.522, 2.46, 20.191], [5.818, 5.91, 23.902], [7.573, 9.316, 16.312], [4.026, 4.337, 18.179], [6.97, 4.157, 23.468], [3.008, 5.901, 23.856], [6.95, 9.309, 19.727], [0.251, 4.155, 22.096], [9.635, 2.407, 22.375], [2.767, 7.706, 19.735], [2.972, 0.655, 21.897], [5.498, 4.155, 22.086], [3.009, 2.397, 23.861], [6.709, 7.217, 18.042], [9.636, 5.907, 22.371], [4.168, 2.426, 20.123], [0.566, 2.404, 23.912], [7.55, 4.176, 14.895], [6.558, 4.054, 18.621], [0.507, 5.889, 16.278], [6.668, 1.224, 18.666], [5.27, 2.531, 18.24], [0.14, 2.43, 18.728], [9.475, 9.296, 20.057], [0.236, 5.8, 18.347], [5.499, 7.653, 22.077], [4.381, 5.903, 22.382], [2.975, 7.643, 21.896], [8.257, 2.41, 23.84], [7.992, 7.606, 19.708], [2.159, 9.486, 16.751], [4.107, 5.844, 20.323], [1.718, 7.652, 23.482], [1.716, 4.152, 23.488], [8.226, 4.157, 21.883], [8.626, 6.994, 15.062], [5.406, 5.883, 18.765], [8.225, 0.661, 21.883], [6.966, 0.657, 23.466], [1.4, 0.9, 18.235], [2.825, 0.637, 19.791], [8.257, 9.407, 23.833], [2.729, 4.149, 19.786], [1.629, 9.453, 19.844], [8.136, 0.431, 19.757], [2.973, 4.144, 21.904], [0.567, 9.404, 23.909], [4.382, 9.403, 22.374], [1.304, 7.608, 18.137], [1.718, 0.653, 23.484], [3.914, 0.89, 17.975], [0.254, 7.657, 22.088], [8.137, 4.322, 19.808], [5.818, 9.407, 23.896], [8.258, 5.911, 23.835], [4.066, 9.481, 20.21], [8.228, 7.655, 21.88], [4.113, 7.442, 18.314], [6.863, 5.956, 20.229], [5.496, 0.657, 22.081], [0.391, 9.631, 18.218], [1.613, 7.624, 15.918], [9.509, 5.054, 14.455], [4.64, 10.131, 15.71], [8.619, 10.411, 14.165], [1.613, 1.838, 14.009], [2.888, 4.282, 15.875], [5.263, 2.886, 16.267], [3.227, 0.319, 16.346], [0.218, 0.874, 13.822], [3.136, 6.46, 15.664], [5.612, 9.312, 17.678], [5.274, 10.234, 12.164], [3.089, 4.56, 12.308], [1.626, 5.856, 19.871], [8.708, 8.012, 16.432], [6.318, 2.955, 14.832], [9.137, 2.427, 20.22], [9.462, 0.711, 18.251], [7.857, 9.814, 12.124], [1.219, 3.539, 14.281], [3.072, 1.499, 12.982], [2.406, 1.697, 15.656], [9.197, 7.309, 18.026]]}, "structure_after_r2SCAN": {"cell_angstrom": [10.5, 10.5, 29.0], "elements": "O O O O O Si Si O Si Si Si O Si Si O O O Si O Si Si O O Si Si Si O O O O O Si O O O O O O O O Si O O O Si O O O O O O O O Si O O O Si Si O Si Si Si O Si O Si O O O O O Hf O O O Hf O Hf O O O O O O O Hf O O O Hf Hf O O O O Hf O O O O O O Hf Hf O Hf O Hf O O Hf O O Hf Hf O O Hf O Hf O Hf O Hf O Hf O O Hf O Hf O O Hf O O O O O O O Hf Hf La O La Ge La O Ge O O La O O O Ge Ge O O O O O O O", "tags": "1010110000001111001011010011000100110011101000010101110010110100101101102112222212121122122122212121111111122221112221122112111222121212212112111111111111111111111111", "positions_angstrom": [[9.759, 7.277, 10.202], [6.463, 9.793, 5.088], [8.384, 5.975, 12.042], [7.145, 3.904, 5.469], [5.78, 5.197, 12.075], [9.302, 0.764, 8.827], [5.062, 9.721, 5.926], [4.737, 3.018, 6.012], [2.286, 0.317, 6.006], [1.471, 7.931, 7.275], [6.609, 5.971, 8.361], [3.157, 4.156, 7.742], [2.19, 5.62, 11.529], [9.648, 5.889, 10.994], [1.271, 8.185, 8.87], [5.067, 3.373, 13.667], [5.326, 6.929, 7.987], [5.747, 4.28, 6.204], [2.669, 7.099, 11.837], [3.699, 2.698, 7.202], [0.176, 8.615, 9.982], [4.82, 2.991, 10.941], [3.79, 0.089, 5.37], [4.715, 3.999, 12.216], [8.681, 3.822, 6.037], [6.807, 9.943, 8.355], [9.834, 9.909, 9.526], [3.069, 9.471, 12.687], [4.597, 8.189, 5.816], [6.177, 4.528, 7.755], [0.676, 4.201, 8.381], [3.899, 2.078, 9.936], [8.748, 3.639, 7.657], [8.982, 10.395, 5.149], [0.533, 5.519, 11.869], [6.878, 6.006, 9.92], [1.889, 9.407, 6.717], [8.011, 6.479, 7.64], [9.787, 2.134, 9.562], [7.676, 0.784, 8.742], [2.148, 4.16, 8.985], [4.516, 2.015, 8.421], [10.554, 8.871, 16.166], [9.978, 0.842, 7.365], [9.97, 1.032, 5.749], [5.452, 10.163, 7.465], [8.366, 7.775, 5.326], [2.437, 2.813, 9.839], [2.732, 6.909, 7.022], [7.35, 1.408, 14.125], [0.962, 0.732, 5.142], [0.839, 8.945, 11.414], [3.66, 0.596, 10.509], [1.923, 8.383, 12.482], [9.45, 2.54, 5.39], [2.49, 1.681, 6.879], [6.315, 7.741, 11.859], [7.912, 9.303, 5.667], [6.602, 9.307, 11.43], [6.474, 9.259, 9.775], [9.066, 6.73, 6.381], [6.817, 6.269, 11.508], [4.341, 6.862, 6.677], [4.889, 5.607, 5.772], [3.889, 0.207, 12.085], [9.337, 5.275, 5.699], [9.753, 3.616, 8.907], [1.264, 7.939, 13.868], [0.046, 7.358, 6.711], [2.356, 5.43, 9.939], [9.307, 4.626, 10.075], [7.828, 9.237, 7.301], [10.046, 9.334, 22.132], [9.798, 4.052, 18.011], [1.818, 3.91, 17.868], [0.659, 0.584, 21.852], [7.378, 7.583, 23.223], [6.226, 2.334, 23.662], [4.787, 2.332, 22.143], [3.418, 9.325, 23.605], [9.838, 5.827, 19.945], [0.974, 5.834, 23.668], [1.908, 2.397, 19.971], [6.227, 5.837, 23.662], [7.924, 9.282, 16.162], [4.411, 4.274, 17.928], [7.379, 4.084, 23.228], [3.417, 5.828, 23.616], [7.352, 9.238, 19.484], [0.66, 4.082, 21.856], [10.044, 2.334, 22.135], [3.16, 7.633, 19.501], [3.381, 0.582, 21.657], [5.907, 4.082, 21.846], [3.418, 2.324, 23.621], [7.105, 7.148, 17.798], [10.045, 5.834, 22.131], [4.557, 2.359, 19.892], [0.975, 2.331, 23.672], [7.758, 4.08, 14.696], [6.936, 3.967, 18.413], [0.85, 5.821, 16.085], [7.04, 1.158, 18.468], [5.646, 2.45, 18.024], [0.543, 2.36, 18.499], [9.874, 9.234, 19.832], [0.626, 5.731, 18.154], [5.908, 7.58, 21.837], [4.79, 5.83, 22.142], [3.384, 7.57, 21.656], [8.666, 2.338, 23.6], [8.373, 7.536, 19.493], [2.505, 9.419, 16.53], [4.525, 5.757, 20.084], [2.127, 7.579, 23.242], [2.125, 4.079, 23.248], [8.634, 4.084, 21.643], [8.872, 6.924, 14.929], [5.809, 5.803, 18.518], [8.634, 0.588, 21.643], [7.375, 0.584, 23.226], [1.783, 0.826, 18.037], [3.208, 0.559, 19.565], [8.666, 9.334, 23.593], [3.129, 4.082, 19.551], [2.029, 9.373, 19.617], [8.526, 0.368, 19.517], [3.382, 4.072, 21.664], [0.976, 9.332, 23.669], [4.791, 9.33, 22.134], [1.683, 7.533, 17.928], [2.127, 0.58, 23.244], [4.288, 0.798, 17.753], [0.662, 7.584, 21.848], [8.529, 4.246, 19.569], [6.227, 9.334, 23.656], [8.666, 5.838, 23.595], [4.471, 9.41, 19.967], [8.637, 7.582, 21.64], [4.494, 7.358, 18.078], [7.257, 5.886, 19.989], [5.905, 0.584, 21.841], [0.76, 9.566, 18.007], [1.934, 7.557, 15.723], [9.751, 4.97, 14.354], [4.972, 10.066, 15.457], [8.856, 10.29, 13.991], [1.81, 1.774, 13.934], [3.23, 4.24, 15.639], [5.572, 2.73, 16.066], [3.58, 0.253, 16.131], [0.447, 0.778, 13.747], [3.448, 6.411, 15.384], [5.954, 9.238, 17.463], [5.453, 10.275, 12.097], [3.174, 4.588, 12.311], [2.033, 5.788, 19.661], [9.022, 7.939, 16.287], [6.557, 2.842, 14.598], [9.539, 2.357, 19.985], [9.84, 0.648, 18.011], [8.033, 9.708, 11.98], [1.384, 3.456, 14.214], [3.235, 1.491, 12.875], [2.695, 1.632, 15.52], [9.576, 7.213, 17.843]]}, "run_times": ["melt and quench of 2 cells with the learned potential PET-MAD, 64 runs (166 atoms): 2,904 to 7,029 s each on 4 vCPUs (AMD EPYC, Intel Xeon).", "r²SCAN relaxation, 128 runs (166 atoms): 100 to 1,535 s each on 16 vCPUs (AMD EPYC, Intel Xeon).", "HSE06 single point, 4 runs (166 atoms): 404 to 807 s each on 16 vCPUs (AMD EPYC, Intel Xeon)."]}